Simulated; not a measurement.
{"formula": "Hf2TiCo2Si3", "space_group": "Cmcm", "property": "orbital make-up of the electronic states", "method": {"name": "r²SCAN, with Löwdin's projections of the states", "program": "our DFT code", "known_error": "In our tests on 61 crystals, our DFT code and VASP agreed within 0.05 eV on a centre and 1 point on a share nine times in ten, but another choice of orbitals often changes a share by 10 to 60% of itself, and typically moves a centre by 0.1 eV, or by 0.3 for an early metal's d and 0.7 for a metal's p."}, "notes": ["Our DFT code projects the states on free atoms' orbitals, made orthogonal by Löwdin's method, and our own script averages over energy, so counts and shares are approximate.", "A shell's centre is the mean energy of the middle 80% of its filled states, over all its element's atoms, and its marks are the means around their 10% and 90% points. Its count includes its share of the bonds, so a formally empty shell has one too.", "Energies are from the Fermi level, and states are counted down to −12 eV, or −17 for Hf 5d, Ti 3d and Si 3p. A shell may have gaps between its marks, so its centre is a mean and needn't be a level. Weight in a distant band can pull a mark far out, and the centre too.", "Densities of states are of both spins, and are converged to about 5%, except beside narrow peaks and in dips. Those at the Fermi level are averaged over about 0.1 eV, so beside a steep edge they take in its tail.", "The rest of the states lies in shells that aren't named, such as most elements' outer s, or in no orbital, as between the atoms. Most metals' empty p shells aren't projected on, so their neighbours' counts and shares take in part of that weight.", "These states are calculated without spin–orbit coupling, which would split Hf 5d.", "The remaining notes are on the crystal's structure and ground state.", "r²SCAN puts the magnetic metals Cr, Fe and Co too low in energy beside many of their compounds, so one that has been made can seem unstable, most of all where that element is among its competing phases.", "r²SCAN can give a metal moments that are too large, or that the real one lacks, and can choose the wrong order."], "caution": "The crystal's structure or ground state is in some doubt; see the notes after the results.", "structure": {"cell": {"a": 3.834, "b": 9.699, "c": 12.536}, "sites": [["Hf", "8f", 0, 0.0771, 0.1179], ["Ti", "4c", 0, 0.3681, 0.25], ["Co", "8f", 0, 0.2185, 0.581], ["Si", "4c", 0, 0.6745, 0.25], ["Si", "8f", 0, 0.389, 0.0454]], "relaxed_in": "r²SCAN", "starting_structure": "a calculated one, made by putting other elements into a structure from the Materials Project or the Crystallography Open Database and relaxing it with the learned potential PET-OMat"}, "values": {"filled_shells": {"Hf 5d": {"electrons_per_atom": 3.2, "centre_eV": -2.68, "lower_mark_eV": -7.2, "upper_mark_eV": -0.4}, "Ti 3d": {"electrons_per_atom": 2.9, "centre_eV": -1.45, "lower_mark_eV": -4.5, "upper_mark_eV": -0.2}, "Co 3d": {"electrons_per_atom": 8.0, "centre_eV": -2.15, "lower_mark_eV": -4.0, "upper_mark_eV": -0.7}, "Si 3p": {"electrons_per_atom": 3.1, "centre_eV": -3.64, "lower_mark_eV": -6.5, "upper_mark_eV": -1.3}}, "states_at_the_fermi_level_per_eV_per_atom": 0.57, "mean_states_per_eV_per_atom_in_ranges_from_the_fermi_level": {"−1.5 to 0 eV": 0.86, "−0.3 to 0 eV": 0.94, "0 to 0.3 eV": 0.4, "0 to 1.5 eV": 0.5}, "shares_at_the_fermi_level_percent": {"Co 3d": 31, "Ti 3d": 30, "Hf 5d": 24, "Si 3p": 8, "the rest": 6}, "states_at_the_fermi_level_per_eV_per_atom_of_its_element": {"Hf 5d": 0.56, "Ti 3d": 1.38, "Co 3d": 0.72, "Si 3p": 0.12}}, "ground_state": {"method": "r²SCAN", "program": "our DFT code", "energy_above_hull_meV_per_atom": 23, "magnetic_order": "antiferromagnetic", "kind_of_order_is_decided_in_this_method": false}, "notes_on_the_results": {"notes": ["Within 1.5 eV of the Fermi level the density of states, per eV and atom and averaged over about 0.1 eV, is highest (1.37) at −1.40 eV. It stays above half of that from −2.18 to −1.02 eV, which reaches beyond those 1.5 eV. Within 1.5 eV of the Fermi level it is lowest (0.30) at +0.90 eV.", "The remaining notes are on the crystal's structure and ground state.", "The magnetic order is undecided, since the lowest states are too close to rank with confidence."]}, "run_times": {"this_property": ["Our DFT code, r²SCAN single point with density of states (32 atoms, 108 k-points, 714-point k-mesh for the density of states, spin-polarised): 20 min on 16 vCPUs (AMD EPYC)."]}}